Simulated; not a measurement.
{"formula": "LuScO3", "space_group": "Pnma", "property": "Seebeck coefficient against doping and temperature", "of": {"carriers": "electrons"}, "method": {"name": "Boltzmann equation at a constant relaxation time, on HSE06's bands with spin–orbit coupling, as our own script fitted them to its levels and r²SCAN's", "program": "The DFT code and BoltzTraP2 26.3.1", "known_error": "In our only tests with gaps over 1 eV in r²SCAN, on three oxides and TiCoSb, whose gaps reach 2.2 eV, it fell short of all 14 measured coefficients, typically by a third."}, "notes": ["BoltzTraP2 interpolated the bands from 163 k-points that symmetry leaves distinct, and misses further points near the edges by about 3 meV.", "Each mass is that of one parabolic band with as many electrons and the same conductivity or Seebeck coefficient.", "The values without an axis are for grains of all orientations side by side.", "While one sign of carrier conducts, the coefficient depends on how the relaxation time changes with energy, and not on its length. The second set of values has scattering in proportion to the density of states, which in doped crystals missed measurements by more, nearly always falling short, and sometimes had the wrong sign.", "Doping only moves the Fermi level in the static crystal's bands, which is crude at 10²¹ per cm³. Phonon drag and polarons are left out, and whether the crystal can be so doped or so heated isn't calculated.", "The remaining notes are on the crystal's structure and ground state.", "The gap in r²SCAN is typically 20 to 30% too narrow, by our tests."], "caution": "Some of these results are doubtful; see the notes after them.", "structure": {"cell": {"a": 5.647, "b": 7.896, "c": 5.338}, "sites": [["Lu", "4c", 0.0639, 0.25, 0.4772], ["Sc", "4a", 0, 0, 0], ["O", "4c", 0.4362, 0.25, 0.6392], ["O", "8d", 0.1922, 0.5729, 0.6887]], "relaxed_in": "r²SCAN", "starting_structure": "a calculated one from the Materials Project"}, "values": {"net_doping_per_cm3": [1e+18, 1e+19, 1e+20, 1e+21], "seebeck_coefficient_microvolt_per_K": {"300 K": [-665, -468, -275, -121], "600 K": [-787, -589, -392, -210], "900 K": [-845, -647, -449, -256]}, "seebeck_coefficient_with_scattering_by_density_of_states_microvolt_per_K": {"300 K": [-589, -392, -201, -34], "600 K": [-693, -495, -298, -117], "900 K": [-764, -566, -368, -181]}, "seebeck_coefficient_by_axis_microvolt_per_K": {"a": {"300 K": [-660, -463, -269, -111], "600 K": [-783, -585, -388, -208], "900 K": [-848, -650, -452, -261]}, "b": {"300 K": [-660, -462, -272, -134], "600 K": [-785, -587, -390, -206], "900 K": [-832, -633, -435, -240]}, "c": {"300 K": [-672, -474, -281, -122], "600 K": [-791, -593, -396, -213], "900 K": [-849, -651, -453, -260]}}, "conductivity_over_relaxation_time_1e18_per_ohm_m_s": {"300 K": [0.013, 0.13, 1.3, 11], "600 K": [0.0095, 0.095, 0.94, 8.5], "900 K": [0.0073, 0.073, 0.73, 6.8]}, "conductivity_over_relaxation_time_by_axis_1e18_per_ohm_m_s": {"a": {"300 K": [0.013, 0.13, 1.3, 11], "600 K": [0.0093, 0.093, 0.91, 8.1], "900 K": [0.0071, 0.071, 0.7, 6.6]}, "b": {"300 K": [0.0092, 0.092, 0.89, 7.6], "600 K": [0.0067, 0.066, 0.66, 6.0], "900 K": [0.0049, 0.049, 0.49, 4.6]}, "c": {"300 K": [0.017, 0.17, 1.7, 15], "600 K": [0.013, 0.13, 1.3, 11], "900 K": [0.0099, 0.099, 0.99, 9.3]}}, "fermi_level_above_the_conduction_band_bottom_eV": {"300 K": [-0.13, -0.07, -0.01, 0.08], "600 K": [-0.34, -0.22, -0.1, 0.03], "900 K": [-0.58, -0.4, -0.22, -0.03]}, "conductivity_mass_in_electron_masses": {"300 K": [2.1, 2.1, 2.2, 2.5], "600 K": [3.0, 3.0, 3.0, 3.3], "900 K": [3.9, 3.9, 3.9, 4.1]}, "seebeck_mass_in_electron_masses": {"300 K": [3.8, 3.8, 3.9, 4.6], "600 K": [4.9, 4.9, 4.9, 5.2], "900 K": [5.1, 5.1, 5.1, 5.1]}, "highest_power_factor_over_relaxation_time_1e10_W_per_m_K2_s": {"300 K": 16, "600 K": 38, "900 K": 45}, "doping_at_that_power_factor_per_cm3": {"300 K": 1e+21, "600 K": 1e+21, "900 K": 1e+21}, "seebeck_coefficient_at_that_power_factor_microvolt_per_K": {"300 K": -121, "600 K": -210, "900 K": -256}, "gap_of_these_bands_eV": 6.4}, "ground_state": {"method": "r²SCAN", "program": "dft", "energy_above_hull_meV_per_atom": 43, "magnetic_order": "none"}, "notes_on_the_results": {"notes": ["The bands are r²SCAN's, corrected by a fit to HSE06's own levels at 50 k-points. Near the edges the fit misses a point that is left out of it by about 14 meV, on average.", "The bands have a gap of 6.40 eV, against a gap of 5.15 eV in r²SCAN with spin–orbit coupling.", "Within 0.3 eV of their bottom, the conduction bands have minima at the zone-boundary point k = (0.5, 0, 0.5) (one valley, shared by 2 bands), at Γ (one valley, 0.10 eV higher), at the zone-boundary point k = (0.5, 0.5, 0.5) (one valley, 0.16 eV higher), at a point near k = (0.37, 0.02, 0.36) (4 valleys, 0.17 eV higher) and further off at other points. Here k is in the reciprocal axes of the conventional cell. Near the valence band's top the fit misses one of HSE06's own levels by 27 meV. Valleys with a barrier of under 15 meV between them count as one.", "The highest power factor is sought among the dopings of 10¹⁷ to 10²¹ per cm³ that give the coefficient the carriers' own sign, and leave the Fermi level within 0.5 eV of the gap. At 300, 600 and 900 K it is still rising at one of those limits."]}, "run_times": {"this_property": ["r²SCAN+SOC single point with band energies, 6 runs (20 atoms, 36 k-points): from 13 s (bands at 8 k-points) to 42 s (bands at 64 k-points) on 16 vCPUs (AMD EPYC), summing to 2.8 min.", "Gaussian-process model of a hybrid's correction to the bands, 4 runs: 2 to 3 s each on 4 vCPUs (AMD EPYC), summing to 9 s.", "HSE06+SOC single point with band energies, 7 runs (20 atoms, 3×3×3 k-mesh, bands at 6 k-points, light settings): 79 s to 1.8 min each on 32 vCPUs (AMD EPYC), summing to 10 min.", "BoltzTraP2, band interpolation and Boltzmann transport (20 atoms, 24 bands, 163 irreducible k-points): 7 s on 4 vCPUs (AMD EPYC).", "BoltzTraP2, band interpolation and search for valleys (20 atoms, 24 bands, 163 irreducible k-points): 2 s on 4 vCPUs (AMD EPYC).", "Together these used 6.3 vCPU-hours."]}}